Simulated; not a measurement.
{"formula": "CaLa4Se5", "space_group": "I4/m", "property": "Bader charges", "method": {"name": "r²SCAN+rVV10, with Bader's analysis of the density", "program": "our DFT code", "known_error": "In our tests on over 100 crystals, our DFT code's and VASP's mean charges of an element differed by 0.01 e in the median, and by about 0.3 e at most, in perchlorates, where our DFT code's match a calculation with all the electrons."}, "notes": ["A Bader charge is not an oxidation state: in a salt it's usually smaller, and in an alloy it also counts how the atoms share the space.", "Our own script averages the atoms' charges, and gives any maximum of the density on a bond between two like atoms of a non-metal or metalloid to those atoms.", "Electrons between the atoms, as in an electride, count as an atom's unless the density has a maximum there."], "structure": {"cell": {"a": 9.561, "c": 6.049}, "sites": [["Ca", "2a", 0, 0, 0], ["La", "8h", 0.1982, 0.4019, 0], ["Se", "2b", 0, 0, 0.5], ["Se", "8h", 0.0981, 0.7087, 0]], "relaxed_in": "r²SCAN+rVV10", "starting_structure": "a calculated one from the Alexandria database"}, "values": {"mean_charges_e": {"Ca": 1.45, "La": 1.55, "Se": -1.53}, "mean_basin_volumes_Å3": {"Ca": 14.0, "La": 23.5, "Se": 33.7}}, "ground_state": {"method": "r²SCAN+rVV10", "program": "our DFT code", "energy_above_hull_meV_per_atom": 26, "magnetic_order": "none"}, "run_times": {"this_property": ["Our DFT code, r²SCAN+rVV10 single point with Bader charges (10 atoms, 320 k-points): 15 s on 16 vCPUs (AMD EPYC)."]}}